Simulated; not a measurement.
{"formula": "AlN", "space_group": "P6_3mc", "property": "relaxed structure and ground state", "method": {"name": "OFR2", "program": "VASP 6.6.1", "in_general": "The crystal is relaxed with density functional theory in VASP, a plane-wave PAW code, using OFR2, a meta-GGA functional that takes the density's Laplacian in place of the orbitals' kinetic energy, with spin. DFT starts from a learned potential's guess (PET-MAD or PET-OMat) where that lies near the starting structure, and from the starting structure too where the guess goes far. A few collinear magnetic orders are tried wherever a moment survives, and the relaxation keeps the starting symmetry unless such an order lowers it. All this is at 0 K, for perfectly ordered crystals, without zero-point energy, spin–orbit coupling, a Hubbard U or long-range dispersion forces. VASP gives the energies, forces and stresses, and our own optimiser moves the atoms and the cell, with the stress corrected for the finite cutoff. In our tests 14 of 17 magnets with up to four atoms gave a result, for 4 to 38 core-hours each, and most larger ones hadn't after three hours on 16 CPUs. Its stress missed its energy's slope by enough to move the volumes of elemental H, Mn and Fe by 4 to 5%, and its forces on Zr were noisy by up to 0.08 eV/Å. Two elements that it doesn't take here converged in it to energies that seem too low by over 0.1 eV per atom, and a compound could do the same.", "caveats": ["In our tests this functional took one or more elements, which it isn't run on, to energies that seem too low by over 0.1 eV per atom. A compound could do the same."]}, "structure": {"cell": {"a": 3.112, "c": 4.994}, "sites": [["Al", "2b", "1/3", "2/3", 0], ["N", "2b", "1/3", "2/3", 0.3812]], "relaxed_in": "OFR2", "starting_structure": "a measured one from the Crystallography Open Database", "before_relaxation": {"space_group": "P6_3mc", "cell": {"a": 3.111, "c": 4.978}, "sites": [["Al", "2b", "1/3", "2/3", 0], ["N", "2b", "1/3", "2/3", 0.385]]}}, "values": {"volume_Å3_per_atom": 10.47, "density_g_per_cm3": 3.25, "formation_energy_eV_per_atom": -1.496, "band_gap_eV": 4.24, "least_direct_gap_eV": 4.24, "magnetic_order": "none"}, "measured": ["Measured at an unlisted temperature: a = 3.111 Å and c = 4.978 Å (Wyckoff, Crystal Structures, volume 1, 1963; COD 9008860). The relaxed volume is 0.4% larger. In the measured cell, the relaxed fractional coordinates put every atom within 0.01 Å of its measured place."], "notes_on_the_results": {"notes": ["Relaxed AlN: space group P6_3mc, 4 atoms in the primitive cell, 10.47 Å³ per atom, 3.25 g/cm³", "Neighbours: Al has 4 N (3 at 1.89 and 1 at 1.90 Å) [AlN₄ tetrahedron]. N has 4 Al (3 at 1.89 and 1 at 1.90 Å). The shortest Al–Al distance is 3.08 Å.", "Formation energy: −1.496 eV per atom, from fcc Al (space group Fm-3m) and N₂ molecules.", "Magnetism: no moments survive from a start with parallel spins.", "Band gap (OFR2): 4.24 eV, direct, at Γ."]}, "run_times": {"this_calculation": ["VASP, OFR2 single point, 2 runs (4 atoms): 28 s (144 k-points, spin-polarised, light settings) and 40 s (600 k-points) on 4 vCPUs (AMD EPYC).", "The learned potential PET-OMat, finite-difference Hessian to precondition DFT's relaxation (4 atoms): 14 s on 4 vCPUs (AMD EPYC).", "VASP, OFR2 relaxation (4 atoms, 144 k-points, 3 steps): 50 s on 4 vCPUs (AMD EPYC).", "VASP, OFR2 single point with band energies (4 atoms, 320 k-points, bands at 132 k-points): 78 s on 4 vCPUs (AMD EPYC).", "Together these used 14 vCPU-minutes."]}}